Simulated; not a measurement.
{"film": "amorphous In–Zn oxide (In:Zn = 1:5)", "defect": "one added H", "series": "Added H atoms in amorphous In–Zn oxide (In:Zn = 1:5), from site to site", "method": "Plane-wave PAW DFT in our DFT code, at the one k-point (¼, ¼, ¼) and at the film's own fixed lattice. r²SCAN found the structures, with the middle of a smooth cutoff at 330 eV in the searches and then at 540 eV. HSE06, DD-PBE0 and HISS are single points at those structures, at 510 eV. DD-PBE0 has 1/ε∞ = 0.253 of exact exchange, by the film's calculated ε∞, and HISS is a double range-separated hybrid. An even number of electrons was relaxed without spin, and then tested for a lower magnetic state in r²SCAN, but in the hybrids only at saddles with a narrow gap. \"HSE06, relaxed\" is no single point, but has each structure converged again in HSE06. At each charge DFT relaxed starting structures about the site, and for a full shell that stayed there a learned potential proposed more. The lowest form at the site was taken, which needn't be the lowest in the cell. Where hops were searched, it then settled, step by step, into any lower minimum that it reaches with its electrons kept, either over less than 0.2 eV or, if that minimum is no hop away, by a way no higher than its lowest hop. Values are for the settled form unless they say otherwise. H was searched throughout one sphere, of radius 3.5 Å about an O, so its forms lie at different places. At +1 it's a hydroxyl. At −1 it was searched as H⁻ on metal, and separately as a hydroxyl beside two electrons that metals trap within 4.2 Å of the H, and a level takes the lower of those in each method unless it says otherwise. That second search mostly began by drawing two metals together as the O between them made way. It had no learned potential, hops or settling, so how fast its form arises is unknown, and charge 0 wasn't started from it. A hop moves an O or H by over 1.5 Å to another site, or changes what an H is bonded to. It keeps any trapped electrons at every minimum and saddle on its way, and in r²SCAN has a barrier back of at least 0.15 eV. Its barrier is r²SCAN's highest saddle over the start, with no zero-point energy or correction for images. Where it has several, those within 0.1 eV of that one were tested too, and some lower ones, as where its prefactor is large. Its rate adds the waiting time over any of them that lengthens the wait by a quarter or more in some method. An untested one may still be the slowest. A rate is along that one way, and counts no time in any minimum but the start. A hop's end may fall further. A single hop may be undone, so these aren't the activation energies of diffusion. Climbing-image nudged elastic bands (NEBs) ran towards the likeliest neighbouring minima. A saddle was sought at each hump, and any that converged was relaxed down both sides, until saddles, or NEBs with no hump, joined the two ends, or a few rounds had run. The lowest hops found are given, with each sort of end in turn. Rates are from harmonic transition-state theory with quantum modes and no thermal expansion, times Skodje and Truhlar's tunnelling factor for a parabolic barrier. A prefactor is one saddle's rate divided by exp(−barrier/kT), so it includes the zero-point energy, which the barrier leaves out. Every method's rate has r²SCAN's prefactor, in which any other mode within 15 cm⁻¹ of zero counts as 15. The modes are the whole cell's, at the lower cutoff. Structures and charges are r²SCAN's. In, Ga and Zn count as bonded to O within 2.65, 2.35 and 2.5 Å, and to H within 2.45, 2.2 and 2.25. A bond to O is broken or made if it passes that by 0.15 Å on both sides. Coordinates are in Å from the O, the vacant site, the H or the middle of two H.", "film's_making": "The film is modelled by 6 cubic, periodic and stoichiometric cells of 150 atoms, with no surface and no hydrogen of their own. A learned potential cooled each from a melt, at 30 K/ps from 1,900 to 700 K, at no pressure. Most compositions were cooled more slowly, but those like this one then tend to crystallise. 2 more of this film's cells were dropped for beginning to crystallise. r²SCAN relaxed the cells to zero pressure, though a cube keeps a shear stress of about 1 GPa, and aged them: it put a vacancy (neutral, and +2) or a proton at each O, or a hydride beside each metal atom, relaxed, undid that and relaxed again, and kept any form that was over 0.04 eV lower with no O–O or metal–metal bond. A wider search can still find lower ones. A sputtered or ALD film isn't made so, and its structure may differ.", "known_errors": "At 34 sites r²SCAN's search was repeated with twice the effort and another seed. Of their 50 lowest barriers, 37 stayed within 0.05 eV. The rest moved by a median of 24%, and three several-fold, mostly as the defect began in another form. At the full cutoff and with opposite finite differences, 12 hops' r²SCAN prefactors moved by 0.08 of a decade (root mean square; 20%), but the harmonic approximation itself wasn't tested. Converged again in cells eight times as large, in r²SCAN at the lower cutoff, 61 barriers moved by 0.10 eV (root mean square; 12% of their mean), and most where the defect rearranges the film widely. Nine more had saddles whose filled level lay over r²SCAN's conduction edge or within 0.3 eV of it, and at least four of those ionised. Even with their electrons kept at the defect, the nine fell by 25% on average (17% in HSE06 at those structures), and two by over 75%. At the same structures, 31 r²SCAN barriers differed in VASP by 0.05 eV (root mean square; 6%). Against the RPA at the same structures, 36 barriers of defects with H were on average 12% lower in r²SCAN, and 7 to 8% in HSE06 and DD-PBE0, while HISS's scattered by 12%. For 24 of bare vacancies, the root mean square difference was 5% in HSE06 and DD-PBE0, 10% in r²SCAN and 14% in HISS. ", "lab_check": "We found no measurement of single hops in a film, or of H⁻'s, so only H⁺'s long-range diffusion was tested. For H⁺ in crystalline In₂O₃, HSE06's diffusivity at 450 °C was 6 times the measured one, within our bar of 30 times, but its activation energy was 44% (0.21 eV) too high, which misses our bar of 25%. In amorphous InGaZnO₄, HSE06's diffusivity (a geometric mean of eight cells) was off from four measured ones by a factor of 12 (from the logarithms' root mean square), within the bar of 30, being about 12 times too low at 100 °C and 19 times too high at 400. Its activation energy was 54% (0.44 eV) over the slope through those four, which misses the bar of 25%, and the other methods' were 46 to 68% over. The search was widened after the first comparison, in which HSE06 had a factor of 14 and 61%. The four are from one study, by way of a later paper's figure, of films rich in H whose ratio we took to be 1:1:1, and don't lie on one line: deuterium's slope up to 200 °C is 0.89 eV, and H's from 300 °C is 1.29. In crystalline ZnO, where we set no bar as measured slopes disagree, HSE06's diffusivity at 300 °C was about 85 times two measured ones, which traps may lower. Models of films' anneals and transistors' drift that were built on like calculations have missed their tests against measurements.", "cell": {"atoms": "In12 Zn60 O78", "side_Å": 12.22, "film's_density_g/cm³": 5.92}, "site": "cell 6, site 99, an O that was chosen at random, apart from its cell's others", "charges": [{"charge": "+1", "start": {"hydrogen_is": "a hydroxyl", "hydrogen": [{"nearest_O_Å": 0.975, "next_O_Å": 2.28, "between_those_O_Å": 3.25, "nearest_O's_metals": "Zn at 2.04 Å (4 O), Zn at 2.13 Å (4 O), Zn at 2.17 Å (5 O)", "Bader_charge_e": 0.57}]}, "search": "16 relaxations at neighbouring places, 47 NEBs and 51 saddles", "hops": [{"hop": "the proton moves to another O", "saddles_on_the_way": 1, "at_the_highest": "a rearrangement on the way", "H_moves_Å": [2.05], "film's_change": {"furthest_move": "O by 1.56 Å", "move_over_0.5_Å": "4 O and 3 Zn", "bonds_broken": "1 In–O and 3 Zn–O", "bonds_made": "1 In–O and 3 Zn–O"}, "saddle": {"its_unstable_mode_moves_most": "H", "hydrogen": [{"nearest_O_Å": 0.994, "next_O_Å": 1.7, "between_those_O_Å": 2.61, "nearest_O's_metals": "Zn at 1.95 Å (4 O), Zn at 1.97 Å (4 O)", "Bader_charge_e": 0.59}], "atoms_within_3.5_Å_of_the_moving_H_xyz": "H 0.00 0.00 0.00; O -0.33 -0.09 0.93; O 0.22 0.94 -1.40; Zn -2.12 0.21 0.16; Zn 1.23 0.86 1.61; In 2.24 0.17 -1.60; O 2.72 -0.08 0.61; O 1.49 -1.81 -1.71; Zn -1.37 0.69 -2.47; O -2.72 -1.59 -0.35; In 0.75 2.96 -0.90; Zn -0.18 -2.14 -2.66; O -2.94 1.13 -1.40", "imaginary_wavenumber_cm⁻¹": 66}, "end": {"hydrogen_is": "a hydroxyl", "hydrogen": [{"nearest_O_Å": 1.009, "next_O_Å": 1.62, "between_those_O_Å": 2.62, "nearest_O's_metals": "Zn at 2.00 Å (4 O), In at 2.24 Å (6 O), In at 2.27 Å (6 O)", "Bader_charge_e": 0.61}]}, "end_over_the_start_eV": {"r²SCAN": 0.2, "HSE06": 0.12, "DD-PBE0": 0.12, "HISS": 0.07, "HSE06, relaxed": 0.11}, "barrier_eV": {"r²SCAN": 0.45, "HSE06": 0.41, "DD-PBE0": 0.41, "HISS": 0.38, "HSE06, relaxed": 0.41}, "barrier's_range_across_methods": {"eV": 0.07, "percent_of_their_mean": 17}, "zero-point_change_eV": -0.01, "rates": {"100 °C": {"prefactor_THz": 24.0, "log10_of_the_rate_per_second": {"r²SCAN": 7.4, "HSE06": 7.9, "DD-PBE0": 7.9, "HISS": 8.3, "HSE06, relaxed": 7.9}, "range_in_decades": 0.9, "H's_rate_over_D's": 1.2}, "250 °C": {"prefactor_THz": 23.0, "log10_of_the_rate_per_second": {"r²SCAN": 9.1, "HSE06": 9.5, "DD-PBE0": 9.4, "HISS": 9.7, "HSE06, relaxed": 9.5}, "range_in_decades": 0.7, "H's_rate_over_D's": 1.2}, "400 °C": {"prefactor_THz": 22.0, "log10_of_the_rate_per_second": {"r²SCAN": 10.0, "HSE06": 10.3, "DD-PBE0": 10.3, "HISS": 10.5, "HSE06, relaxed": 10.3}, "range_in_decades": 0.5, "H's_rate_over_D's": 1.1}}}, {"hop": "the proton moves to another O", "saddles_on_the_way": 3, "H_moves_Å": [3.53], "film's_change": {"furthest_move": "Zn by 0.70 Å", "move_over_0.5_Å": "1 Zn and 1 O", "bonds_broken": "2 Zn–O"}, "saddle": {"its_unstable_mode_moves_most": "H", "hydrogen": [{"nearest_O_Å": 1.21, "next_O_Å": 1.31, "between_those_O_Å": 2.51, "nearest_O's_metals": "Zn at 2.02 Å (4 O), Zn at 2.07 Å (4 O), In at 2.20 Å (5 O)", "Bader_charge_e": 0.6}], "atoms_within_3.5_Å_of_the_moving_H_xyz": "H 0.00 0.00 0.00; O -0.40 -0.37 1.08; O 0.67 0.35 -1.07; Zn 1.63 -1.35 -0.62; Zn 0.51 1.27 1.83; O -0.06 -2.54 -0.36; Zn 0.25 -2.25 1.68; Zn -0.44 1.12 -2.62; O 2.01 1.93 0.83; O -1.96 1.64 -1.42; Zn -1.12 2.69 -0.17; In -2.42 0.34 1.63; Zn 2.13 1.78 -1.21; O -1.28 2.19 1.69; Zn -2.25 -2.24 0.17; Zn -0.66 -2.13 -2.38; O 3.20 -0.93 0.47", "imaginary_wavenumber_cm⁻¹": 1158}, "end": {"hydrogen_is": "a hydroxyl", "hydrogen": [{"nearest_O_Å": 0.976, "next_O_Å": 2.08, "between_those_O_Å": 2.63, "nearest_O's_metals": "Zn at 2.07 Å (4 O), Zn at 2.08 Å (4 O), In at 2.22 Å (5 O)", "Bader_charge_e": 0.59}]}, "end_over_the_start_eV": {"r²SCAN": 0.49, "HSE06": 0.54, "DD-PBE0": 0.54, "HISS": 0.58, "HSE06, relaxed": 0.53}, "barrier_eV": {"r²SCAN": 0.78, "HSE06": 0.84, "DD-PBE0": 0.85, "HISS": 0.98, "HSE06, relaxed": 0.84}, "barrier's_range_across_methods": {"eV": 0.2, "percent_of_their_mean": 24}, "zero-point_change_eV": -0.15, "rates": {"100 °C": {"prefactor_THz": 1400.0, "log10_of_the_rate_per_second": {"r²SCAN": 4.7, "HSE06": 3.8, "DD-PBE0": 3.6, "HISS": 1.9, "HSE06, relaxed": 3.8}, "range_in_decades": 2.7, "H's_rate_over_D's": 5.9}, "250 °C": {"prefactor_THz": 300.0, "log10_of_the_rate_per_second": {"r²SCAN": 7.0, "HSE06": 6.4, "DD-PBE0": 6.3, "HISS": 5.0, "HSE06, relaxed": 6.4}, "range_in_decades": 2.0, "H's_rate_over_D's": 3.4}, "400 °C": {"prefactor_THz": 140.0, "log10_of_the_rate_per_second": {"r²SCAN": 8.3, "HSE06": 7.9, "DD-PBE0": 7.8, "HISS": 6.8, "HSE06, relaxed": 7.9}, "range_in_decades": 1.5, "H's_rate_over_D's": 2.6}}}, {"hop": "the proton moves to another O", "saddles_on_the_way": 1, "H_moves_Å": [2.87], "film's_change": {"furthest_move": "O by 0.99 Å", "move_over_0.5_Å": "2 O and 2 Zn", "bonds_broken": "3 Zn–O", "bonds_made": "3 Zn–O"}, "saddle": {"its_unstable_mode_moves_most": "H", "hydrogen": [{"nearest_O_Å": 1.198, "next_O_Å": 1.27, "between_those_O_Å": 2.44, "nearest_O's_metals": "Zn at 1.89 Å (4 O), Zn at 2.02 Å (4 O), Zn at 2.15 Å (5 O), Zn at 2.40 Å (5 O)", "Bader_charge_e": 0.6}], "atoms_within_3.5_Å_of_the_moving_H_xyz": "H 0.00 0.00 0.00; O 0.64 -1.01 -0.01; O -0.75 0.97 0.35; Zn -0.74 -0.37 1.85; Zn 2.31 0.07 -0.35; Zn 0.28 -1.67 -1.75; Zn 0.33 2.60 0.60; O 1.10 -0.28 2.50; O 0.67 0.13 -2.70; O 1.99 1.95 -0.35; Zn -2.22 1.76 -0.76; Zn -2.61 -1.41 -0.50; O -2.09 -1.76 1.46; Zn 2.13 -2.03 1.16; O -1.63 -1.72 -2.16", "imaginary_wavenumber_cm⁻¹": 943}, "end": {"hydrogen_is": "a hydroxyl", "hydrogen": [{"nearest_O_Å": 1.008, "next_O_Å": 1.6, "between_those_O_Å": 2.59, "nearest_O's_metals": "Zn at 1.92 Å (4 O), Zn at 2.11 Å (5 O), Zn at 2.15 Å (4 O)", "Bader_charge_e": 0.62}]}, "end_over_the_start_eV": {"r²SCAN": 0.19, "HSE06": 0.24, "DD-PBE0": 0.25, "HISS": 0.35, "HSE06, relaxed": 0.24}, "barrier_eV": {"r²SCAN": 0.98, "HSE06": 1.06, "DD-PBE0": 1.07, "HISS": 1.21, "HSE06, relaxed": 1.06}, "barrier's_range_across_methods": {"eV": 0.22, "percent_of_their_mean": 21}, "zero-point_change_eV": -0.15, "rates": {"100 °C": {"prefactor_THz": 1400.0, "log10_of_the_rate_per_second": {"r²SCAN": 1.9, "HSE06": 0.8, "DD-PBE0": 0.7, "HISS": -1.2, "HSE06, relaxed": 0.8}, "range_in_decades": 3.0, "H's_rate_over_D's": 3.9}, "250 °C": {"prefactor_THz": 470.0, "log10_of_the_rate_per_second": {"r²SCAN": 5.2, "HSE06": 4.4, "DD-PBE0": 4.3, "HISS": 3.0, "HSE06, relaxed": 4.5}, "range_in_decades": 2.2, "H's_rate_over_D's": 2.8}, "400 °C": {"prefactor_THz": 260.0, "log10_of_the_rate_per_second": {"r²SCAN": 7.0, "HSE06": 6.5, "DD-PBE0": 6.4, "HISS": 5.4, "HSE06, relaxed": 6.5}, "range_in_decades": 1.7, "H's_rate_over_D's": 2.3}}}]}, {"charge": "−1", "start": {"hydrogen_is": "H on metal", "hydrogen": [{"nearest_O_Å": 2.602, "its_metals": "Zn at 1.66 Å (3 O), Zn at 1.68 Å (3 O)", "Bader_charge_e": -0.41}]}, "search": "22 relaxations at neighbouring places, 13 NEBs and 17 saddles", "ionising": "It can give electrons to the conduction band, as it becomes a hydroxyl. In r²SCAN the lowest such way found has its top 0.78 eV over the start. That is only an upper bound, and has no rate, since the band lies well over its true edge at this k-point. That way is lower than any hop that was found at this charge, so in r²SCAN it would probably ionise first.", "hops": [{"hop": "H moves among the metals", "saddles_on_the_way": 1, "H_moves_Å": [3.53], "film's_change": {"furthest_move": "Zn by 0.59 Å", "move_over_0.5_Å": "1 Zn", "bonds_broken": "1 In–O"}, "saddle": {"its_unstable_mode_moves_most": "H", "hydrogen": [{"nearest_O_Å": 2.39, "its_metals": "Zn at 1.91 Å (4 O), Zn at 1.92 Å (3 O), Zn at 2.15 Å (3 O)", "Bader_charge_e": -0.45}], "atoms_within_3.5_Å_of_the_moving_H_xyz": "H 0.00 0.00 0.00; Zn 1.19 1.06 -1.05; Zn -1.44 1.26 -0.16; Zn 1.71 -1.26 0.33; Zn -0.68 -2.07 -0.89; O -0.62 1.22 -1.96; O 1.93 1.38 0.75; O -1.83 -1.67 0.65; Zn -0.95 -1.09 2.33; O 0.87 -1.73 1.97; O -0.80 0.81 2.65; Zn 0.80 1.74 2.25; O 1.33 -2.46 -1.12; O -0.62 -1.61 -2.80; O -3.03 0.98 0.94; O 2.33 0.13 -2.37; Zn -1.58 -0.05 -3.02", "imaginary_wavenumber_cm⁻¹": 276}, "end": {"hydrogen_is": "H on metal", "hydrogen": [{"nearest_O_Å": 2.461, "its_metals": "Zn at 1.73 Å (3 O), Zn at 1.83 Å (4 O), Zn at 1.86 Å (4 O)", "Bader_charge_e": -0.45}]}, "end_over_the_start_eV": {"r²SCAN": 0.76, "HSE06": 0.75, "DD-PBE0": 0.76, "HISS": 0.86, "HSE06, relaxed": 0.76}, "barrier_eV": {"r²SCAN": 0.99, "HSE06": 0.99, "DD-PBE0": 1.0, "HISS": 1.18, "HSE06, relaxed": 1.01}, "barrier's_range_across_methods": {"eV": 0.19, "percent_of_their_mean": 18}, "zero-point_change_eV": -0.09, "rates": {"100 °C": {"prefactor_THz": 130.0, "log10_of_the_rate_per_second": {"r²SCAN": 0.7, "HSE06": 0.7, "DD-PBE0": 0.6, "HISS": -1.9, "HSE06, relaxed": 0.5}, "range_in_decades": 2.6, "H's_rate_over_D's": 1.9}, "250 °C": {"prefactor_THz": 76.0, "log10_of_the_rate_per_second": {"r²SCAN": 4.3, "HSE06": 4.3, "DD-PBE0": 4.2, "HISS": 2.5, "HSE06, relaxed": 4.2}, "range_in_decades": 1.8, "H's_rate_over_D's": 1.6}, "400 °C": {"prefactor_THz": 60.0, "log10_of_the_rate_per_second": {"r²SCAN": 6.3, "HSE06": 6.3, "DD-PBE0": 6.3, "HISS": 4.9, "HSE06, relaxed": 6.2}, "range_in_decades": 1.4, "H's_rate_over_D's": 1.4}}}, {"hop": "H moves among the metals", "saddles_on_the_way": 1, "H_moves_Å": [4.12], "film's_change": {"furthest_move": "Zn by 0.66 Å", "move_over_0.5_Å": "1 Zn", "bonds_broken": "1 In–O"}, "saddle": {"its_unstable_mode_moves_most": "H", "hydrogen": [{"nearest_O_Å": 2.202, "its_metals": "Zn at 1.68 Å (3 O), Zn at 1.82 Å (4 O), Zn at 2.25 Å (3 O)", "Bader_charge_e": -0.42}], "atoms_within_3.5_Å_of_the_moving_H_xyz": "H 0.00 0.00 0.00; Zn -0.37 1.61 0.31; Zn 0.54 -1.72 -0.22; O -0.60 -1.54 1.46; Zn -0.21 0.32 -2.21; O 0.85 1.67 -1.31; O 0.69 -1.30 -2.22; O -1.86 1.34 1.60; In -2.48 -0.65 1.20; Zn 2.61 1.49 -0.54; Zn 0.32 -0.82 3.01; O -2.73 -1.24 -0.98; O 2.58 -2.10 -0.51; O 0.46 1.09 3.23; O -1.85 1.24 -2.64", "imaginary_wavenumber_cm⁻¹": 306}, "end": {"hydrogen_is": "H on metal", "hydrogen": [{"nearest_O_Å": 2.383, "its_metals": "Zn at 1.80 Å (3 O), Zn at 1.83 Å (3 O), In at 2.05 Å (5 O)", "Bader_charge_e": -0.49}]}, "end_over_the_start_eV": {"r²SCAN": 0.85, "HSE06": 0.79, "DD-PBE0": 0.79, "HISS": 0.81, "HSE06, relaxed": 0.8}, "barrier_eV": {"r²SCAN": 1.35, "HSE06": 1.37, "DD-PBE0": 1.38, "HISS": 1.48, "HSE06, relaxed": 1.39}, "barrier's_range_across_methods": {"eV": 0.13, "percent_of_their_mean": 10}, "zero-point_change_eV": -0.04, "rates": {"100 °C": {"prefactor_THz": 17.0, "log10_of_the_rate_per_second": {"HSE06": -5.3, "DD-PBE0": -5.4, "HISS": -6.8, "HSE06, relaxed": -5.5}, "range_in_decades": 1.5, "H's_rate_over_D's": 1.6}, "250 °C": {"prefactor_THz": 14.0, "log10_of_the_rate_per_second": {"HSE06": -0.1, "DD-PBE0": -0.1, "HISS": -1.1, "HSE06, relaxed": -0.2}, "range_in_decades": 1.1, "H's_rate_over_D's": 1.5}, "400 °C": {"prefactor_THz": 13.0, "log10_of_the_rate_per_second": {"HSE06": 2.9, "DD-PBE0": 2.8, "HISS": 2.0, "HSE06, relaxed": 2.7}, "range_in_decades": 0.8, "H's_rate_over_D's": 1.4}}, "notes": ["At the saddle, in r²SCAN, the highest filled level lies over the conduction edge or within 0.3 eV of it, so in a larger cell the band may take its electrons."]}]}], "note_on_the_runs": "A run of rough relaxations has up to four, with the time of all and the steps of the longest.", "run_times": ["rough r²SCAN relaxations of a search, in our DFT code, 11 runs (151 atoms): 83 to 282 s each on 8 vCPUs (AMD EPYC, Intel Xeon).", "rough r²SCAN bands, with their saddles and descents, in our DFT code, 60 runs (151 atoms): 72 to 1,644 s each on 8 vCPUs (AMD EPYC, Intel Xeon).", "rough r²SCAN relaxations of a search, in our DFT code (151 atoms): 427 s on 4 vCPUs (AMD EPYC).", "r²SCAN saddle search and single point, in our DFT code, 6 runs (151 atoms): 137 to 499 s each on 8 vCPUs (AMD EPYC, Intel Xeon).", "single points in HSE06, DD-PBE0, HISS, with the search for lower states, in our DFT code, 10 runs (151 atoms): 36 to 113 s each on one H100.", "HSE06 saddle search and single point, in our DFT code, 5 runs (151 atoms): 23 to 34 s each on one H100.", "r²SCAN relaxation and single point, in our DFT code, 5 runs (151 atoms): 118 to 432 s each on 8 vCPUs (AMD EPYC, Intel Xeon).", "HSE06 relaxation and single point, in our DFT code, 5 runs (151 atoms): 20 to 24 s each on one H100.", "the whole cell's rough r²SCAN force constants, by finite differences, in our DFT code, 7 runs (151 atoms): 143 to 170 s each on one H100."]}